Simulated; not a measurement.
{"material": "amorphous SiO₂/largely crystalline HfO₂ with an oxide layer of 75% Gd and 25% Ca", "family": "dipole layers between amorphous silica and largely crystalline hafnia", "design": {"dopant": "Gd", "codopant": "Ca", "share": 25}, "added_cations_1e14_per_cm2": {"Ca": 1.81, "Gd": 5.44}, "method": "Learned potentials made this structure. NEP89 quenched the two films, and PET-MAD relaxed them, and then, with every mass set to 25 u, melted the middle of the stack at 5000 K, held it at 3200 K for 4.5 ps, cooled it to 1400 K in 9 ps and then to 100 K, and relaxed it. r²SCAN in VASP at 420 eV (PAW, Γ point, dipole correction) then relaxed it for up to 12 steps, towards 0.12 eV/Å. Atoms tagged 0 stayed where the potentials put them, and those tagged 2 moved as one body. A threshold shift is the vacuum step of a blank, which is the same stack with a layer of HfO₂, less this stack's. The learned potential is poor for open 4f shells, so it melted Y in place of Gd, and only the DFT relaxation tells the two apart. There Gd is trivalent, with its 4f electrons held in the core, so their levels are left out of the gap. Our DFT code has no PAW file of Eu, Gd or Yb with 4f in the core, so VASP calculated these cells. The undoped ones are our DFT code's.", "check_against_measurements": "This method missed its check: for six elements, differences between mean shifts were 0.32 V off, where 0.25 was allowed and predicting no change gives 0.44. That supports a large change's direction, and not its size. The other quantities are unchecked. No measured shift was compared for Ca. Measured with Gd alone, in other stacks: about −0.35 V from a cap of unknown dose, though +0.11 V without the gate's silicon overlayer (Caraveo-Frescas et al., Applied Physics Letters, 2012).", "limits": "There is no silicon channel, gate metal or fixed charge, and the layer was put at the interface by hand. The potentials have no explicit long-range electrostatics. PET-MAD's energies favour large dipoles more than r²SCAN's do, so it probably exaggerates differences between layers. The slab's free faces can set its gap. The melt's height is fixed by an assumed volume for each oxide, which the added thickness mostly repeats.", "note": "This is one small glass. Its step scatters from glass to glass by 0.6 to 1.2 V, depending on the layer, so only the mean of many is a prediction. A state's shares are of its weight inside VASP's PAW spheres, and another division would give other shares.", "zero_of_the_shifts": "The blank only adds HfO₂ to HfO₂, which should shift nothing, yet its vacuum step lies 0.26 ± 0.05 V from that of the stack with no layer, for an unknown cause. So the zero of these shifts is unsure by about that much, and those from the blank were mostly more negative than the measured ones.", "threshold_shift_of_all_cells_V": {"mean": -0.67, "standard_error": 0.079, "cells": 127, "mean_from_the_stack_with_no_layer": -0.409}, "r2SCAN": {"vacuum_step_hafnia_less_silica_eV": -1.101, "slab_gap_eV": 3.884, "highest_filled_state_shares": {"O": 0.87, "Si": 0.0, "Hf": 0.02, "Gd": 0.11, "Ca": 0.0}, "lowest_empty_state_shares": {"O": 0.14, "Si": 0.0, "Hf": 0.86, "Gd": 0.0, "Ca": 0.0}, "threshold_shift_V": -0.492, "largest_force_left_eV_per_angstrom": 0.083, "dopants": {"Ca": {"effective_coordination_number": 5.45, "oxygen_bond_angstrom": 2.394, "share_of_its_oxygens_on_Si": 0.4, "share_of_its_oxygens_on_Hf": 0.5}, "Gd": {"effective_coordination_number": 5.27, "oxygen_bond_angstrom": 2.302, "share_of_its_oxygens_on_Si": 0.15, "share_of_its_oxygens_on_Hf": 0.65}}, "Si_O_Si_bridges": 47, "oxygens_on_one_Si": 3, "O_O_bonds": 0}, "structure_from_the_learned_potentials": {"cell_angstrom": [10.5, 10.5, 29.0], "elements": "O O O Si O O Si O O Si Si Si O O Si Si O Si O Si O Si Si Si O O Si O Si O O O Si Si O O Si O O Si O O Si O O O O O O O O O O Si O Si Si O O Si O O O O O O O O Si O O O O O O O Hf Hf Hf Hf Hf Hf O Hf O Hf O O O O Hf O Hf O O O Hf O O Hf O O O O O O Hf Hf O O O O Hf Hf O O O O O O O O O O Hf O O O O O Hf Hf Hf Hf O Hf O Hf O O O O O Hf Gd Gd Ca Gd O O O Gd O O O Ca O O O O Gd O Gd", "tags": "1001000010000011101111011111001000101000010000101111001100011000011101012112222121111112122211222211221111112121212121112122212122112222121212211111111111111111111", "positions_angstrom": [[0.602, 10.196, 13.408], [1.394, 6.51, 7.401], [8.62, 4.161, 5.144], [0.651, 6.604, 11.016], [8.257, 10.079, 8.683], [5.277, 7.773, 5.615], [3.845, 8.242, 6.183], [9.301, 0.424, 6.582], [4.936, 8.186, 10.283], [4.896, 7.31, 8.894], [1.675, 0.043, 8.769], [8.517, 4.153, 8.271], [9.757, 8.275, 7.315], [2.667, 0.768, 7.732], [8.424, 10.138, 10.295], [7.068, 2.445, 11.032], [4.454, 3.703, 13.856], [6.628, 7.547, 6.469], [4.317, 5.876, 9.442], [3.568, 0.702, 11.001], [4.238, 9.964, 11.795], [7.655, 7.941, 12.101], [4.367, 3.67, 6.186], [4.686, 8.292, 12.11], [7.799, 1.014, 10.912], [10.076, 5.464, 11.65], [8.539, 5.134, 11.137], [0.711, 7.882, 12.006], [2.022, 5.938, 6.018], [6.277, 7.185, 8.036], [9.899, 9.978, 10.98], [3.202, 4.806, 6.052], [3.911, 0.792, 6.721], [8.727, 9.536, 7.233], [6.48, 2.812, 9.548], [3.847, 7.892, 7.787], [10.338, 9.238, 12.395], [3.892, 2.138, 5.763], [4.679, 3.568, 7.775], [0.535, 7.675, 8.121], [0.061, 2.708, 6.312], [4.261, 1.686, 9.921], [7.195, 4.681, 5.814], [7.486, 8.92, 6.401], [1.434, 8.998, 8.365], [0.747, 5.16, 5.301], [8.913, 8.537, 13.005], [3.81, 9.864, 5.941], [0.084, 7.072, 9.571], [5.866, 2.397, 12.102], [6.235, 8.21, 12.786], [3.326, 1.739, 12.298], [7.202, 4.192, 7.352], [10.064, 4.243, 5.963], [7.649, 6.354, 11.68], [3.692, 5.651, 10.928], [5.148, 2.332, 8.704], [7.341, 6.294, 5.753], [0.371, 0.977, 8.568], [4.383, 3.018, 12.417], [2.213, 0.16, 10.292], [2.702, 7.331, 5.429], [9.688, 4.899, 7.414], [8.979, 2.593, 8.388], [5.714, 4.137, 5.336], [2.078, 5.895, 10.889], [3.969, 4.105, 11.294], [8.394, 5.061, 9.563], [9.943, 1.676, 7.436], [4.347, 6.577, 12.088], [5.21, 1.019, 7.717], [7.657, 8.795, 10.738], [9.885, 0.823, 23.857], [4.382, 4.448, 18.211], [2.819, 4.321, 20.241], [1.136, 3.216, 21.841], [2.888, 4.634, 22.322], [1.136, 1.971, 23.428], [8.142, 7.216, 23.432], [9.964, 5.468, 18.142], [6.388, 4.635, 22.321], [8.226, 2.984, 19.708], [2.76, 9.532, 16.062], [9.862, 0.17, 18.167], [4.14, 7.142, 18.044], [2.693, 0.447, 17.449], [6.22, 7.184, 19.686], [8.147, 8.465, 21.849], [8.232, 4.15, 17.981], [1.138, 5.744, 22.041], [9.889, 9.88, 22.335], [1.139, 8.466, 21.848], [1.175, 2.821, 19.469], [4.579, 9.915, 18.126], [9.892, 8.512, 23.811], [2.887, 8.514, 23.805], [8.137, 1.969, 23.427], [2.886, 3.266, 23.797], [8.037, 6.194, 14.357], [7.898, 8.291, 19.731], [9.886, 3.265, 23.802], [4.637, 0.496, 22.038], [9.842, 9.281, 20.036], [6.211, 1.896, 19.536], [6.345, 9.674, 20.19], [3.06, 1.93, 19.129], [4.545, 8.422, 19.687], [2.789, 5.746, 18.76], [4.639, 5.748, 22.033], [1.309, 4.328, 18.049], [6.385, 3.265, 23.792], [9.945, 1.801, 19.902], [2.885, 9.882, 22.331], [6.386, 0.365, 18.249], [2.892, 6.071, 23.85], [6.43, 4.341, 20.147], [8.139, 0.492, 22.042], [9.855, 4.41, 20.044], [0.928, 6.809, 18.663], [6.363, 7.276, 16.188], [2.887, 0.826, 23.853], [0.811, 1.622, 17.731], [1.135, 0.494, 22.044], [4.635, 3.222, 21.838], [6.387, 9.883, 22.33], [8.246, 1.608, 18.059], [6.389, 6.072, 23.849], [2.918, 9.65, 20.257], [8.143, 3.216, 21.84], [8.14, 5.745, 22.038], [7.487, 2.792, 16.458], [4.636, 3.171, 19.743], [4.636, 1.972, 23.422], [4.64, 7.218, 23.428], [9.888, 6.07, 23.854], [9.889, 4.631, 22.326], [6.118, 1.343, 16.548], [1.139, 7.217, 23.433], [9.68, 10.138, 16.31], [6.39, 8.514, 23.802], [1.223, 9.707, 18.262], [4.638, 8.47, 21.846], [6.385, 0.825, 23.851], [1.309, 8.46, 19.794], [5.844, 5.649, 14.436], [8.494, 7.696, 15.897], [2.87, 10.364, 13.963], [6.242, 5.743, 17.972], [8.86, 2.836, 15.077], [3.987, 8.44, 13.669], [7.891, 9.5, 18.128], [9.738, 4.735, 14.404], [2.932, 7.12, 20.208], [8.067, 3.646, 11.638], [3.865, 5.868, 15.509], [0.245, 1.416, 15.177], [8.523, 6.904, 18.331], [2.74, 1.623, 15.833], [9.962, 5.963, 16.208], [1.092, 3.705, 14.582], [4.172, 7.96, 15.903], [6.351, 4.35, 16.091], [2.962, 3.818, 15.51]]}, "structure_after_r2SCAN": {"cell_angstrom": [10.5, 10.5, 29.0], "elements": "O O O Si O O Si O O Si Si Si O O Si Si O Si O Si O Si Si Si O O Si O Si O O O Si Si O O Si O O Si O O Si O O O O O O O O O O Si O Si Si O O Si O O O O O O O O Si O O O O O O O Hf Hf Hf Hf Hf Hf O Hf O Hf O O O O Hf O Hf O O O Hf O O Hf O O O O O O Hf Hf O O O O Hf Hf O O O O O O O O O O Hf O O O O O Hf Hf Hf Hf O Hf O Hf O O O O O Hf Gd Gd Ca Gd O O O Gd O O O Ca O O O O Gd O Gd", "tags": "1001000010000011101111011111001000101000010000101111001100011000011101012112222121111112122211222211221111112121212121112122212122112222121212211111111111111111111", "positions_angstrom": [[0.412, 10.243, 13.289], [1.394, 6.51, 7.401], [8.62, 4.161, 5.144], [0.596, 6.601, 11.01], [8.257, 10.079, 8.683], [5.277, 7.773, 5.615], [3.845, 8.242, 6.183], [9.301, 0.424, 6.582], [4.861, 8.163, 10.277], [4.896, 7.31, 8.894], [1.675, 0.043, 8.769], [8.517, 4.153, 8.271], [9.757, 8.275, 7.315], [2.667, 0.768, 7.732], [8.35, 10.242, 10.29], [7.022, 2.534, 11.057], [4.123, 3.652, 13.691], [6.628, 7.547, 6.469], [4.267, 5.877, 9.373], [3.571, 0.651, 10.944], [4.327, 9.986, 11.725], [7.485, 8.038, 12.052], [4.367, 3.67, 6.186], [4.584, 8.28, 12.028], [7.91, 1.196, 10.909], [9.97, 5.515, 11.644], [8.435, 5.261, 11.098], [0.649, 7.883, 11.99], [2.022, 5.938, 6.018], [6.277, 7.185, 8.036], [9.816, 9.883, 10.888], [3.202, 4.806, 6.052], [3.911, 0.792, 6.721], [8.727, 9.536, 7.233], [6.452, 2.851, 9.556], [3.847, 7.892, 7.787], [10.214, 9.197, 12.332], [3.892, 2.138, 5.763], [4.679, 3.568, 7.775], [0.535, 7.675, 8.121], [0.061, 2.708, 6.312], [4.253, 1.66, 9.889], [7.195, 4.681, 5.814], [7.486, 8.92, 6.401], [1.434, 8.998, 8.365], [0.747, 5.16, 5.301], [8.796, 8.506, 12.938], [3.81, 9.864, 5.941], [0.057, 7.059, 9.554], [5.78, 2.411, 12.085], [6.076, 8.171, 12.809], [3.208, 1.689, 12.186], [7.202, 4.192, 7.352], [10.064, 4.243, 5.963], [7.566, 6.566, 11.367], [3.628, 5.596, 10.84], [5.148, 2.332, 8.704], [7.341, 6.294, 5.753], [0.371, 0.977, 8.568], [4.241, 2.967, 12.28], [2.21, 0.092, 10.283], [2.702, 7.331, 5.429], [9.688, 4.899, 7.414], [8.979, 2.593, 8.388], [5.714, 4.137, 5.336], [2.019, 5.875, 10.878], [3.897, 4.03, 11.109], [8.371, 5.047, 9.542], [9.943, 1.676, 7.436], [4.355, 6.469, 12.001], [5.21, 1.019, 7.717], [7.367, 9.106, 10.846], [9.186, 0.533, 23.433], [3.628, 4.132, 17.747], [2.158, 4.074, 19.846], [0.437, 2.926, 21.418], [2.189, 4.344, 21.899], [0.436, 1.681, 23.005], [7.442, 6.926, 23.008], [9.292, 5.181, 17.82], [5.689, 4.345, 21.898], [7.55, 2.696, 19.308], [2.059, 9.336, 15.736], [9.201, -0.097, 17.803], [3.5, 6.845, 17.725], [2.051, 0.152, 17.192], [5.554, 6.953, 19.332], [7.448, 8.175, 21.426], [7.622, 3.852, 17.612], [0.438, 5.454, 21.618], [9.189, 9.59, 21.911], [0.44, 8.176, 21.425], [0.491, 2.55, 19.116], [3.953, 9.616, 17.692], [9.192, 8.222, 23.388], [2.188, 8.224, 23.381], [7.438, 1.679, 23.003], [2.186, 2.976, 23.374], [7.623, 6.095, 14.009], [7.217, 8.047, 19.341], [9.187, 2.975, 23.379], [3.937, 0.206, 21.615], [9.152, 9.035, 19.657], [5.489, 1.651, 19.023], [5.67, 9.441, 19.77], [2.365, 1.654, 18.85], [3.885, 8.153, 19.304], [2.085, 5.496, 18.407], [3.94, 5.458, 21.61], [0.611, 4.054, 17.738], [5.686, 2.975, 23.369], [9.257, 1.531, 19.508], [2.186, 9.592, 21.908], [5.754, 0.103, 17.782], [2.193, 5.781, 23.427], [5.713, 4.065, 19.726], [7.44, 0.202, 21.619], [9.159, 4.111, 19.699], [0.246, 6.519, 18.353], [5.834, 7.091, 15.902], [2.188, 0.536, 23.43], [0.175, 1.333, 17.387], [0.436, 0.204, 21.62], [3.935, 2.932, 21.415], [5.687, 9.593, 21.907], [7.581, 1.326, 17.679], [5.69, 5.782, 23.426], [2.239, 9.387, 19.819], [7.444, 2.926, 21.417], [7.44, 5.455, 21.615], [6.905, 2.545, 16.05], [3.941, 2.903, 19.33], [3.936, 1.681, 22.999], [3.941, 6.928, 23.005], [9.188, 5.78, 23.431], [9.189, 4.341, 21.903], [5.577, 1.037, 16.058], [0.44, 6.927, 23.01], [9.051, 9.88, 15.953], [5.691, 8.224, 23.379], [0.514, 9.403, 17.88], [3.939, 8.18, 21.423], [5.685, 0.535, 23.428], [0.619, 8.185, 19.405], [5.408, 5.649, 14.107], [8.011, 7.583, 15.641], [2.636, 10.411, 13.837], [5.571, 5.482, 17.598], [8.364, 2.632, 14.784], [3.67, 8.379, 13.426], [7.241, 9.22, 17.709], [9.316, 4.525, 14.129], [2.254, 6.87, 19.829], [7.916, 3.812, 11.694], [3.34, 5.764, 15.207], [-0.207, 1.273, 14.959], [7.896, 6.624, 18.059], [2.366, 1.416, 15.706], [9.403, 5.748, 15.948], [0.675, 3.488, 14.452], [3.618, 7.839, 15.653], [5.835, 4.138, 15.728], [2.612, 3.65, 15.358]]}, "run_times": ["melt and quench of 2 cells with the learned potential PET-MAD, 64 runs (163 atoms): 2,271 to 5,568 s each on 4 vCPUs (AMD EPYC, Intel Xeon).", "r²SCAN relaxation in VASP, 127 runs (163 atoms): 936 to 10,244 s each on 16 vCPUs (AMD EPYC, Intel Xeon).", "HSE06 single point in VASP, 4 runs (163 atoms): 1,462 to 2,427 s each on 16 vCPUs (AMD EPYC, Intel Xeon)."]}